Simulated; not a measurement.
{"formula": "Li3IrH6", "space_group": "Pnma", "property": "effective masses", "method": {"name": "r²SCAN without spin–orbit coupling or phonons, as the bare bands' conductivity masses, averaged over each edge's carriers at 300 K", "program": "The DFT code and BoltzTraP2 26.3.1"}, "notes": ["A carrier's mass is the harmonic mean over directions.", "The distance to the next band is the least at one k-point, among the states within 0.1 eV of the edge.", "A density-of-states mass gives the effective density of states at 300 K, and can lie under the conductivity mass where a band isn't parabolic.", "Spin–orbit coupling on its heavy atoms can change the masses markedly.", "Coordinates of k are in the reciprocal axes of the conventional cell.", "The remaining notes are on the crystal's structure and ground state.", "The gap in r²SCAN is typically 20 to 30% too narrow, by our tests.", "With spin–orbit coupling a gap in r²SCAN is usually too narrow, so it needn't be nearer the real one than the gap without."], "caution": "Some of these results are doubtful; see the notes after them.", "structure": {"cell": {"a": 8.464, "b": 4.742, "c": 8.501}, "sites": [["Li", "4c", 0.0401, 0.25, 0.1323], ["Li", "4c", 0.2292, 0.25, 0.7435], ["Li", "4c", 0.3977, 0.25, 0.0227], ["Ir", "4c", 0.2245, 0.25, 0.3971], ["H", "4c", 0.115, 0.25, 0.5585], ["H", "4c", 0.3294, 0.25, 0.2346], ["H", "8d", 0.1037, 0.0071, 0.3241], ["H", "8d", 0.1559, 0.5033, 0.9688]], "relaxed_in": "r²SCAN", "starting_structure": "a calculated one from the Materials Project"}, "values": {"electron_mass_mₑ": 0.52, "electron_masses_by_direction_mₑ": {"along b": 0.39, "along a": 0.52, "along c": 0.79}, "electron_density_of_states_mass_mₑ": 0.86, "effective_density_of_conduction_states_at_300_K_per_cm3": 2e+19, "conduction_bottom_at": "near k = (0, 0.42, 0)", "distance_to_the_next_conduction_band_eV": 0.06, "hole_mass_mₑ": 6.2, "hole_masses_by_direction_mₑ": {"along b": 3.3, "along a": 8.6, "along c": 15}, "hole_density_of_states_mass_mₑ": 5.2, "effective_density_of_valence_states_at_300_K_per_cm3": 3e+20, "valence_top_at": "Γ", "distance_to_the_next_valence_band_eV": 0.0}, "ground_state": {"method": "r²SCAN", "program": "dft", "energy_above_hull_meV_per_atom": 0, "magnetic_order": "none"}, "notes_on_the_results": {"notes": ["With spin–orbit coupling the valence top is at a point near k = (0.17, 0.33, 0.33), so the holes' masses may differ from these."], "on_the_method": {"known_error": "We have no test on bands as narrow as its holes', whose masses depend strongly on the functional, and whose real carriers often hop as small polarons."}}, "run_times": {"this_property": ["r²SCAN single point with band energies, 6 runs (40 atoms, 24 k-points): from 5 s (bands at 39 k-points) to 19 s (bands at 320 k-points) on 16 vCPUs (AMD EPYC), summing to 82 s.", "r²SCAN single point with band energies (40 atoms, 24 k-points, bands at 1 k-point): 12 s on 4 vCPUs (AMD EPYC).", "BoltzTraP2, band interpolation and Boltzmann transport (40 atoms, 14 bands, 602 irreducible k-points): 21 s on 4 vCPUs (AMD EPYC).", "Together these used 24 vCPU-minutes."]}}